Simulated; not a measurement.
{"formula": "EuHf(AsO4)2", "space_group": "C2", "property": "effective masses", "method": {"name": "r²SCAN without spin–orbit coupling or phonons, as the bare bands' conductivity masses, averaged over each edge's carriers at 300 K", "program": "The DFT code and BoltzTraP2 26.3.1", "known_error": "We have no test on magnets or on bands as narrow as its holes', whose masses depend strongly on the functional, and whose real carriers often hop as small polarons."}, "notes": ["A carrier's mass is the harmonic mean over directions.", "The distance to the next band is the least at one k-point, among the states within 0.1 eV of the edge.", "The moments are held in their order, which a real crystal may have lost at 300 K. Another order, even of nearly the same energy, can halve or double a heavy mass.", "Values are capped at 50 mₑ. A heavier mass is only rough, and the interpolation's noise can make it far too light.", "r²SCAN puts europium's filled 4f states too high, so the holes here may be theirs where a real crystal's aren't.", "The remaining notes are on the crystal's structure and ground state.", "r²SCAN can make the volume of a compound of divalent Eu 5% too small.", "Going by its formulas, the lowest mixture of competing phases holds more trivalent Eu than the crystal does. r²SCAN binds that ion too weakly, and so puts the crystal too low against that mixture, by up to about 50 meV per atom.", "r²SCAN puts europium's filled 4f states too high, so the real gap may be much wider than r²SCAN's.", "With spin–orbit coupling a gap in r²SCAN is usually too narrow, so it needn't be nearer the real one than the gap without.", "r²SCAN can choose the wrong magnetic order, or give one to a crystal that really has none."], "caution": "Some of these results are doubtful; see the notes after them.", "values": {"electron_mass_mₑ": 0.59, "electron_masses_by_direction_mₑ": {"along b": 0.46, "normal to the bc plane": 0.63, "along c": 0.74}, "electron_density_of_states_mass_mₑ": 0.59, "effective_density_of_conduction_states_at_300_K_per_cm3": 1.1e+19, "distance_to_the_next_conduction_band_of_its_spin_eV": 0.05, "hole_mass_mₑ": "over 50", "hole_masses_by_direction_mₑ": {"along a": "over 50", "along b": "over 50", "normal to the ab plane": "over 50"}, "hole_density_of_states_mass_mₑ": 46, "effective_density_of_valence_states_at_300_K_per_cm3": 7.7e+21, "distance_to_the_next_valence_band_of_its_spin_eV": 0.0}, "structure": {"cell": {"a": 8.379, "b": 5.583, "c": 7.533, "beta": 91.95}, "sites": [["Eu", "2a", 0, 0, 0], ["Hf", "2b", 0, 0.9544, 0.5], ["As", "4c", 0.1328, 0.4518, 0.2723], ["O", "4c", 0.0066, 0.2151, 0.302], ["O", "4c", 0.0304, 0.7146, 0.2866], ["O", "4c", 0.2065, 0.4121, 0.0732], ["O", "4c", 0.2387, 0.9448, 0.5518]], "relaxed_in": "r²SCAN", "starting_structure": "a calculated one from the Alexandria database"}, "ground_state": {"method": "r²SCAN", "program": "dft", "energy_above_hull_meV_per_atom": 69, "magnetic_order": "antiferromagnetic", "kind_of_order_is_decided_in_this_method": false}, "notes_on_the_results": {"notes": ["Spin–orbit coupling, which is left out, takes much of r²SCAN's gap, so the real masses may be far from these, and even several times lighter.", "Holes: 380 mₑ along a, 400 along b and over 100000 normal to the ab plane, with a harmonic mean of 580. Their density-of-states mass, with all bands and valleys, is 45.5 mₑ. At the edge's own wavevector, the next band of its spin lies 0.02 eV lower. Among the states within 0.1 eV of the edge, that vertical distance falls to zero.", "The gap of these bands, 0.18 eV, is well under HSE06's, 2.14, so their edges may be other states than the real ones, or have other shapes.", "The magnetic cell is twice as large as the crystal's primitive cell. That folds the bands, so the next band can be the same one, brought from another wavevector.", "The remaining notes are on the crystal's structure and ground state.", "The magnetic order is undecided, since the lowest states are too close to rank with confidence."]}, "run_times": {"this_property": ["r²SCAN single point with band energies, 7 runs (24 atoms, 120 k-points, spin-polarised): from 20 s (bands at 1 k-point) to 7.5 min (bands at 320 k-points) on 16 vCPUs, summing to 22 min.", "BoltzTraP2, band interpolation and Boltzmann transport (24 atoms, 18 bands, 311 irreducible k-points): 46 s on 4 vCPUs (AMD EPYC).", "Together these used 5.9 vCPU-hours."]}}